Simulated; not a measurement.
{"material": "amorphous In₂₀Se₈₀", "family": "infrared chalcogenide glasses", "design": {"base": "Se", "second": "In", "second_percent": 20, "third": null, "third_percent": 0, "fourth": null, "fourth_percent": 0}, "nominal_atomic_percent": {"In": 20.0, "Se": 80.0}, "method": "One cell of this glass, which learned potentials quenched from the melt and DFT then relaxed. One cell's values scatter about the glass's. The melts were cooled under a load, which was chosen to bring six trial glasses near their measured densities. So fast a quench leaves more disorder than a real glass has, and the composition may really crystallise or unmix. VASP then calculated the cells in r²SCAN+rVV10 at one k-point, without spin. A cell counts as relaxed if no force is over 0.15 eV/Å. A learned potential proposes how the ions follow a strain or a field, and directions in which it slides are pinned. That can leave one cell's modulus a fifth too high. The moduli are Voigt's averages, an upper bound. Neighbours are counted within 0.4 Å of the sum of their covalent radii but not across four-membered rings, and their means are over the atoms. The mean bond length averages each kind of bond's median. The formation energy is from the elements' crystals and molecules, whose runs had their own cutoff and k-meshes, with no correction. The electrons' responses are plain r²SCAN's. The spectrum is of independent electrons on a finer mesh, with the empty bands raised by HSE06's shift. Tauc's line is fitted where α is 100,000 to 400,000 per cm. The index is at 1550 nm, from that spectrum alone. The index leaves out the defects' absorption, below the Tauc gap or under 0.25 eV in r²SCAN. A nearly gapless cell's index can be a fifth from the others'.", "check_against_measurements": {"summary": "Against measurements on chalcogenide films and glasses, this method's mean error, and its root-mean-square error in a change, were: density 3% low and 4% (32 cases, and 1 with no value); Young's modulus 14% low and 20% (32 cases); index 7% high and 11% (18 cases); dielectric constant κ 4% high and 24% (8 cases, and 2 with no value); Tauc gap 22% low and 29% (27 cases). Over amorphous materials of all sorts, they were 1% high and 2% for 50 bond lengths, and 1% high and 13% for 53 coordination numbers. Between like materials the Tauc gap did no better than predicting no change. There were too few cases to judge dielectric constant κ. No formation energy or thermal conductivity was compared.", "properties": {"density": {"bar": "met", "least_change_taken_as_resolved": "10%"}, "Young's modulus": {"bar": "missed, with an error in a change of 20%, against a bar of 13% and 44% for predicting no change", "least_change_taken_as_resolved": "22%"}, "refractive index": {"bar": "missed, with an error in a change of 11%, against a bar of 3.5% and 22% for predicting no change", "least_change_taken_as_resolved": "13%"}, "mean bond length": {"bar": "missed, with an error in a change of 2.7% among films, against a bar of 2% and 22% for predicting no change", "least_change_taken_as_resolved": "4%"}, "mean coordination number": {"bar": "missed, with an error in a change of 13% (15% among films), against a bar of 10% and 69% for predicting no change", "least_change_taken_as_resolved": "17%"}}, "failed": {"Tauc gap, between like materials": "an error in a change of 29%, against a bar of 9% and 24% for predicting no change"}}, "atoms_in_the_cell": {"In": 20, "Se": 80}, "density_g_per_cm3": 4.901, "youngs_modulus_gpa": 21.004, "mean_coordination": 2.92, "mean_bond_length_angstrom": 2.587, "formation_energy_ev_per_atom": -0.23, "bulk_modulus_gpa": 16.295, "shear_modulus_gpa": 8.172, "failures": [], "structure_from_the_learned_potential": {"cubic_cell_side_angstrom": 14.197, "positions_angstrom": {"In": [[12.949, 13.219, 4.837], [1.019, 6.222, 10.434], [6.342, 0.087, 12.168], [6.117, 6.189, 5.638], [10.423, 2.03, 6.132], [13.03, 7.817, 7.892], [9.292, 8.858, 7.934], [11.985, 3.412, 3.015], [8.367, 4.776, 8.333], [7.981, 1.299, 8.98], [7.0, 3.605, 11.423], [8.474, 3.718, 2.792], [3.239, 6.979, 7.577], [7.86, 11.584, 9.953], [10.457, 5.838, 5.178], [9.913, 12.705, 7.011], [5.377, 10.438, 12.475], [1.568, 9.628, 9.616], [11.284, 9.786, 3.684], [11.392, 10.787, 10.133]], "Se": [[9.297, 9.293, 10.587], [6.637, 6.917, 11.045], [13.908, 1.106, 3.562], [0.472, 5.41, 7.936], [12.378, 6.889, 0.372], [7.467, 11.886, 12.713], [4.123, 1.821, 11.913], [1.774, 0.565, 10.518], [8.293, 3.318, 0.151], [10.848, 8.399, 13.706], [8.508, 1.49, 11.643], [7.281, 9.0, 3.62], [0.424, 11.259, 4.602], [5.594, 9.846, 9.852], [5.805, 3.692, 2.755], [9.257, 8.49, 4.82], [13.482, 8.199, 10.499], [5.715, 0.721, 0.452], [2.742, 5.447, 0.974], [6.445, 6.864, 3.13], [7.118, 7.105, 7.984], [0.222, 7.847, 13.687], [8.645, 5.674, 11.119], [3.301, 7.4, 10.141], [2.971, 5.259, 3.363], [7.93, 10.983, 7.246], [10.899, 12.69, 12.943], [1.603, 10.267, 12.174], [3.963, 4.907, 6.278], [8.238, 0.526, 6.451], [10.06, 1.67, 3.38], [0.798, 4.16, 11.897], [3.188, 8.915, 4.534], [13.516, 3.737, 0.97], [7.391, 12.166, 2.193], [10.317, 5.583, 2.568], [1.292, 12.955, 1.169], [4.789, 3.922, 12.678], [2.403, 0.904, 5.928], [7.739, 0.144, 1.42], [4.075, 0.049, 7.33], [0.098, 7.497, 3.486], [11.936, 2.648, 13.803], [3.524, 1.137, 3.844], [13.719, 10.267, 2.675], [6.772, 7.072, 13.448], [12.276, 3.891, 5.562], [12.543, 7.704, 5.081], [10.976, 12.069, 0.954], [6.269, 12.491, 4.214], [11.76, 10.188, 7.618], [6.147, 13.643, 9.584], [13.157, 3.405, 10.618], [5.554, 2.136, 4.491], [4.86, 8.311, 13.826], [14.174, 3.161, 8.539], [3.806, 11.318, 9.243], [3.238, 11.869, 12.661], [10.197, 2.934, 8.69], [1.235, 8.67, 7.127], [10.673, 6.571, 7.792], [12.82, 11.51, 12.173], [10.237, 4.261, 13.514], [10.1, 13.075, 9.728], [4.067, 12.315, 3.436], [4.107, 11.869, 6.953], [4.833, 8.769, 6.242], [13.513, 14.074, 1.606], [4.173, 10.009, 2.762], [9.89, 9.903, 1.11], [1.854, 7.653, 1.118], [6.234, 3.33, 8.905], [14.104, 13.679, 9.512], [10.59, 12.22, 4.312], [12.116, 0.116, 7.01], [0.745, 5.152, 4.021], [2.402, 0.539, 14.185], [8.201, 4.41, 5.587], [0.721, 0.899, 12.607], [0.679, 11.917, 8.275]]}}, "structure_relaxed_by_dft": {"cubic_cell_side_angstrom": 14.29, "positions_angstrom": {"In": [[12.95, 13.208, 4.735], [0.856, 6.155, 10.407], [6.81, 14.158, 12.184], [6.252, 6.215, 5.643], [10.581, 1.924, 6.103], [13.097, 7.955, 7.802], [9.349, 8.891, 7.786], [12.013, 3.423, 3.016], [8.518, 4.846, 8.426], [8.218, 1.267, 8.993], [7.161, 3.536, 11.553], [8.517, 3.763, 2.888], [3.051, 6.912, 7.658], [8.02, 11.602, 9.928], [10.576, 5.771, 5.277], [10.029, 12.736, 6.993], [5.392, 10.646, 12.502], [1.504, 9.583, 9.901], [11.368, 9.762, 3.698], [11.662, 10.934, 9.859]], "Se": [[9.578, 9.374, 10.464], [6.735, 7.097, 11.15], [13.841, 0.998, 3.373], [0.537, 5.367, 7.881], [12.45, 6.92, 0.16], [7.705, 11.744, 12.76], [3.613, 2.951, 10.776], [2.83, 0.882, 11.6], [8.2, 3.727, 0.145], [11.039, 8.647, 13.678], [8.807, 1.483, 11.699], [7.287, 9.123, 3.822], [0.368, 11.244, 4.482], [5.546, 9.935, 9.926], [5.784, 3.504, 2.759], [9.323, 8.492, 4.861], [13.424, 8.173, 10.483], [5.559, 0.808, 14.233], [3.02, 5.579, 1.069], [6.517, 7.02, 3.128], [7.176, 7.153, 7.972], [0.318, 7.506, 13.626], [8.687, 5.772, 11.212], [3.196, 7.297, 10.27], [3.112, 5.411, 3.501], [7.945, 11.076, 7.259], [11.035, 12.799, 13.144], [1.71, 10.148, 12.535], [4.086, 4.915, 6.319], [8.358, 0.47, 6.435], [10.067, 1.658, 3.288], [0.288, 4.198, 11.965], [3.111, 8.92, 4.558], [13.513, 3.815, 0.933], [7.297, 12.505, 1.985], [10.386, 5.615, 2.644], [0.661, 12.92, 0.816], [4.744, 4.052, 12.47], [2.376, 0.879, 6.065], [7.514, 0.416, 1.196], [4.11, 14.253, 7.351], [0.054, 7.396, 3.377], [11.863, 2.743, 13.908], [3.397, 1.36, 3.992], [13.754, 10.186, 2.577], [6.849, 7.351, 13.534], [12.412, 3.823, 5.57], [12.655, 7.652, 5.066], [11.063, 12.146, 1.06], [6.305, 12.765, 4.093], [11.777, 10.246, 7.312], [6.292, 13.726, 9.656], [13.411, 3.002, 10.3], [5.44, 2.321, 4.718], [4.901, 8.518, 13.935], [0.554, 3.033, 8.483], [3.694, 11.366, 9.4], [3.165, 11.961, 12.834], [10.344, 2.93, 8.646], [1.236, 8.857, 7.269], [10.781, 6.577, 7.858], [12.912, 11.535, 12.341], [10.253, 4.446, 13.554], [10.245, 13.164, 9.737], [4.035, 12.342, 3.654], [3.852, 11.86, 7.092], [4.731, 8.666, 6.239], [13.154, 0.076, 1.32], [4.159, 10.083, 2.839], [9.957, 9.905, 1.105], [1.903, 7.653, 1.08], [6.445, 3.293, 8.958], [14.207, 13.205, 11.213], [10.573, 12.214, 4.241], [12.309, 0.025, 6.982], [0.855, 5.106, 4.003], [2.353, 0.246, 0.896], [8.242, 4.348, 5.623], [1.743, 1.755, 13.543], [0.092, 11.974, 9.247]]}}, "run_times": ["melt and quench on a learned NEP in LAMMPS, and an anneal on PET-MAD-S 1.6, 6 runs (100 atoms): 1,172 to 1,996 s each on 4 vCPUs (AMD EPYC).", "r²SCAN+rVV10 relaxation in VASP, 5 runs (100 atoms): 1,057 to 1,681 s each on 16 vCPUs (AMD EPYC, Intel Xeon).", "r²SCAN response to a field in VASP, with no result, 2 runs: 93 to 132 s each on 16 vCPUs (AMD EPYC).", "r²SCAN+rVV10 elastic constants in VASP, 5 runs (100 atoms): 972 to 1,943 s each on 16 vCPUs (AMD EPYC, Intel Xeon).", "HSE06 levels in VASP, 3 runs (100 atoms): 255 to 2,210 s each on 16 vCPUs (AMD EPYC, Intel Xeon).", "r²SCAN optical spectrum in VASP, 3 runs (100 atoms): 334 to 841 s each on 16 vCPUs (AMD EPYC, Intel Xeon).", "r²SCAN response to a field in VASP (100 atoms): 3,008 s on 16 vCPUs (AMD EPYC).", "r²SCAN+rVV10 force constants in VASP (100 atoms): 515 s on 16 vCPUs (Intel Xeon)."]}